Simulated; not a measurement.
{"formula": "Ba2SnSbP", "space_group": "P2_1/m", "property": "spin–orbit splittings at the band edges", "method": {"name": "r²SCAN with spin–orbit coupling", "program": "dft", "known_error": "In our tests on 11 semiconductors with no atom heavier than tellurium, r²SCAN's split-off energies were typically 5% under the measured ones (in Carrier and Wei, arXiv:cond-mat/0403409), while its gaps are usually too narrow, and its spin splittings have had only one test against measurement (Sakano et al., arXiv:1205.3005)."}, "notes": ["The bands, and so the gap, were made self-consistent with spin–orbit coupling, with no atom moved.", "The crystal has an inversion, which with time reversal keeps every level twofold, so no band's spins are split.", "Coordinates of k are in the reciprocal axes of the conventional cell."], "caution": "The crystal's structure or ground state is in some doubt; see the notes after the results.", "values": {"r²SCAN_gap_without_the_coupling_eV": 0.11, "r²SCAN_gap_with_the_coupling_eV": 0.09, "valence_top_at": "near k = (0, 0.06, 0)", "conduction_bottom_at": "zone-boundary point k = (0.5, 0, −0.5)", "valence_spin_splitting_meV": 0, "valence_spin_splitting_coefficient_α_eV_Å": 0, "conduction_spin_splitting_meV": 0, "conduction_spin_splitting_coefficient_α_eV_Å": 0}, "structure": {"cell": {"a": 7.829, "b": 4.581, "c": 10.985, "beta": 108.64}, "sites": [["Ba", "2e", 0.2207, 0.25, 0.388], ["Ba", "2e", 0.2229, 0.25, 0.9827], ["Sn", "2e", 0.4982, 0.25, 0.7966], ["Sb", "2e", 0.6952, 0.25, 0.3485], ["P", "2e", 0.8293, 0.25, 0.8177]], "relaxed_in": "r²SCAN+rVV10", "starting_structure": "a calculated one from the Alexandria database"}, "ground_state": {"method": "r²SCAN+rVV10", "program": "dft", "energy_above_hull_meV_per_atom": 45, "magnetic_order": "none"}, "notes_on_the_results": {"notes": ["Without the coupling, neither edge is a threefold level that lies clear of the other bands, so no split-off energy is given.", "The remaining notes are on the crystal's structure and ground state.", "In r²SCAN+rVV10, a gap as narrow as this crystal's is often half the real one, or less."]}, "run_times": {"this_property": ["r²SCAN single point, 2 runs (10 atoms): 9 s (30 k-points) and 17 s (96 k-points) on 4 vCPUs (AMD EPYC).", "r²SCAN single point with band energies (10 atoms, 60 k-points, bands at 113 k-points): 13 s on 16 vCPUs (AMD EPYC).", "r²SCAN single point with band energies, 2 runs (10 atoms, 60 k-points): 20 s (bands at 26 k-points) and 21 s (bands at 31 k-points) on 4 vCPUs (AMD EPYC).", "r²SCAN+SOC single point with band energies (10 atoms, 48 k-points, with a search for the band edges over many further k-points): 20 s on 16 vCPUs (AMD EPYC).", "Together these used 13 vCPU-minutes."]}}